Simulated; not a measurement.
{"fragment": "H2", "formula": "H2", "covered_by": "N*, 19 in the cell, or 13.9 a nm²", "face": "γ-TiAl(110)", "about": "Part of a network of reactions for the thermal atomic layer deposition of TiAl on itself. The slab was cut from the crystal at rev-vdW-DF2's lattice (a = 2.808, c = 4.064 Å), and is 8.4 Å thick, with its lowest 57% of atoms held and Al outermost. Its indices are those of the usual four-atom cell, whose a is √2 times that one. In rev-vdW-DF2 it had the lowest surface energy, by only 1 to 3%, of 8 endings of 5 low-index faces that aren't polar, each in its smallest cell, at chemical potentials midway between those of the film's equilibria with its two neighbouring solids. In rev-vdW-DF2's tests of this slab with Cl, CO and an adatom, a finer k-mesh than the energies' moved an energy of adsorption by up to 0.02 eV (1.3%), a wider cell (where the site was the same) by 0.02 eV (1.4%), and more held layers by 0.09 eV (6.0%), where the percentages are of those energies' mean size. The film is taken to be this form of the crystal, though it may grow in another, or be amorphous. The clean slab has no moment in rev-vdW-DF2, but r²SCAN+rVV10 has a magnetic state that is 5 meV an atom lower, which isn't used.", "method": "Plane-wave PAW DFT in our DFT code. rev-vdW-DF2 made the structures and vibrations, from starts that learned potentials proposed, and r²SCAN+rVV10, optB88-vdW and RPBE are single points on those structures. optB88-vdW is close kin to rev-vdW-DF2, so their agreement shows little. RPBE has no dispersion, so it binds large fragments too weakly, to the slab and to each other. A star marks what is adsorbed. Energies are electronic, with no zero-point energy unless they say so. PET-MAD ran with D3 dispersion. The slab is Al48Ti36, with its lowest 48 atoms held, in a cell of 1.37 nm² by 25 Å, with a dipole correction. Its k-mesh is 2×2 shifted for structures and 3×3 for energies, which are extrapolated from a Gaussian smearing of 0.2 eV. Each energy had a search for lower electronic states. rev-vdW-DF2's also tested for a magnet, and the other methods have spin only where it found one. In a bond or a structure the slab's atoms are marked (s) and the layer's (l), and z is from the slab's highest atom under the layer alone. Atoms count as bonded within 1.22 times the sum of their covalent radii plus 0.1 Å, and hollows of different stacking aren't told apart. Wavenumbers are with the slab held still, so by the reduced mass the stretch of a bond to one of its atoms is too low, by up to about half where that atom is much the lighter. The layer is held still too, so the stretch of a heavy atom's bond to one of its light atoms can be several times too low. The layer's copies are spectators, and whatever the equation names is added to them. Every structure has that same count, which stay whole on the slab but are arranged anew, and its energy is taken against the layer alone, as its own search arranged it, which needn't be the lowest way. What is added can squeeze the spectators into the rest of a small cell, which can cost more than on a wide face at this coverage. Only a metal atom that is added, bare or in a complex, may bond to spectators, and not if one of its ligands is their like. Any other bond to one counts as another species, and so as another step. Whether such a layer would form, or last at a process's temperature, isn't tested here.", "the_layer_alone_in_rev-vdW-DF2": {"copies_by_their_bonds": {"N to 2 Al and 2 Ti": 7, "N to 2 Al and 1 Ti": 6, "N to 2 Al and 4 Ti": 3, "N to 3 Al and 2 Ti": 2, "N to 3 Al and 3 Ti": 1}, "copies_under_a_slab_atom": 13, "it_rebuilds_the_face": "It moves atoms of the slab by up to about 1.5 Å."}, "known_errors": ["Against 9 binding energies of H, O and small molecules on Ru, Rh and Ir, derived from measurements, the mean absolute error was 0.33 eV (29% of the mean size) in rev-vdW-DF2, 0.49 (43%) in r²SCAN+rVV10, 0.33 (29%) in optB88-vdW and 0.29 (25%) in RPBE. In rev-vdW-DF2, all of them were too strong. RPBE's error is mostly that of NH₃ and two alkanes, which it binds too weakly or not at all. In rev-vdW-DF2, 7 differences between them of over 0.2 eV (0.61 on average) were 25% off, and 100% had the right sign. So rev-vdW-DF2 missed our pass mark (0.2 eV and 25%, with differences under 50% off and 85% right in sign). Trends between faces are barely tested. No measured case had a halogen, a precursor or a large ligand, or was on Mo or a compound.", "That check is of clean faces. Among spectators only two values were checked, water's binding among O on Ru and CO's barrier to burning among O on Rh (with 0.44 of a layer, against the measured 0.5), and the mean absolute error was 0.18 eV (20% of the mean size) in rev-vdW-DF2, 0.33 (37%) in r²SCAN+rVV10, 0.18 (21%) in optB88-vdW and 0.27 (30%) in RPBE. These are too few for a pass.", "A lower arrangement may exist. A fragment that is no step's reactant has seldom had such a start.", "Of 161 random states and tops on covered faces, a search twice as long from another seed found one lower by over 0.1 eV for 29 (18%), by 1.12 eV at most, and only a higher one for 25. It found one for 1 of the 2 that had none.", "In 14 random cases with no spin in the narrower cells, VASP's r²SCAN+rVV10 gave the saddles' heights over their two ends within 0.008 eV of this program's on average (1.0% of their mean size), and 0.04 eV at worst."], "search": "The learned potential PET-MAD relaxed 112 starts, and then 128 changes to the lowest. The starts brought the free molecule down onto the layer or into a hole in it, or took its poses from the clean face, so a lower form may lie behind a barrier. Some were set aside, as two spectators came within bonding distance (17 starts); one of the slab's atoms left its site (7 starts); it bonded to a spectator (4 starts). Another learned potential relaxed the lowest again. DFT relaxed 3 of the proposed structures.", "reaction": "H2(g) → H2*", "its_energy_eV": {"covered": {"rev-vdW-DF2": -0.21, "r²SCAN+rVV10": -0.28, "optB88-vdW": -0.22, "RPBE": -0.04, "range": "0.24 eV, 128% of their mean size (0.07 eV without RPBE)", "signs": "agree"}, "clean": {"rev-vdW-DF2": -0.05, "r²SCAN+rVV10": -0.04, "optB88-vdW": -0.06, "RPBE": 0.0}}, "rise_from_the_clean_face_eV": {"rev-vdW-DF2": -0.17, "r²SCAN+rVV10": -0.24, "optB88-vdW": -0.16, "RPBE": -0.04, "range": "0.20 eV, 131% of their mean size (0.08 eV without RPBE)", "signs": "agree"}, "in_rev-vdW-DF2": {"bonded": "no bond to the slab", "bonded_on_the_clean_face": "no bond to the slab", "bonds_to_the_slab_Å": "none, and the nearest contact is 2.12 Å", "own_bonds_Å": {"H1–H2": 0.78}, "bader_charge_e": "not given, as its basins were doubtful", "work_function_eV": {"the_layer_alone": 3.84, "with_it": 3.77}, "wavenumbers_cm-1": "253 271 460 589 853 3779", "to_the_nearest_spectators_Å": ["H2–N(l) 2.21", "H2–N(l) 2.69", "H1–N(l) 3.07"], "structure_Å": "H1 0.00 0.00 1.04; H2 -0.60 0.27 0.62; N(l) -2.27 1.26 -0.45; N(l) -0.22 -0.23 -2.00; N(l) 1.99 -1.65 -0.61"}, "doubts": ["Some of these results are doubtful; see the notes after them."], "notes_on_the_results": {"doubts": ["H2*, with the layer, moves an atom of the slab by about 2.0 Å, so it doesn't simply lie on the face as that was cut.", "In rev-vdW-DF2 1 of 3 starts of H2* didn't stay as they were. The lowest of those moved an atom of the surface by 2.5 Å, 0.20 eV below the given state, which may be short-lived."]}, "run_times": ["a search for a fragment's layers with the learned potential PET-MAD (108 atoms): 4,782 s on 16 vCPUs (AMD EPYC).", "anneals by molecular dynamics, and relaxations with a learned potential, and not DFT (103 atoms): 100 s on one shared H100.", "relaxations with a learned potential, and not DFT, 2 runs (103 to 105 atoms): 2 s each on one shared H100.", "rev-vdW-DF2 relaxation of a slab in our DFT code, 8 runs (103 to 105 atoms): 42 to 188 s each on 16 vCPUs (AMD EPYC).", "rev-vdW-DF2 single point on a slab in our DFT code, with a search for lower electronic states, 6 runs (103 to 105 atoms): 37 to 1,125 s each on 16 vCPUs (AMD EPYC, Intel Xeon).", "a search for a fragment's poses with the learned potential PET-MAD (86 atoms): 153 s on 16 vCPUs (Intel Xeon).", "a search for a fragment's poses among spectators with the learned potential PET-MAD (105 atoms): 1,511 s on 16 vCPUs (AMD EPYC).", "r²SCAN+rVV10 single point on a slab in our DFT code, with a search for lower electronic states, 3 runs (103 to 105 atoms): 176 to 532 s each on 16 vCPUs (AMD EPYC, Intel Xeon).", "optB88-vdW single point on a slab in our DFT code, with a search for lower electronic states, 3 runs (103 to 105 atoms): 81 to 110 s each on 16 vCPUs (AMD EPYC, Intel Xeon).", "RPBE single point on a slab in our DFT code, with a search for lower electronic states, 3 runs (103 to 105 atoms): 39 to 100 s each on 16 vCPUs (AMD EPYC, Intel Xeon).", "rev-vdW-DF2 force constants of an adsorbate by finite differences in our DFT code (105 atoms): 153 s on 16 vCPUs (AMD EPYC)."]}